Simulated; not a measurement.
{"formula": "SrAm3V4O16", "space_group": "P-4m2", "property": "magnetic ground state among collinear orders", "method": {"name": "r²SCAN", "program": "dft", "known_error": "On compounds of Ce, Yb and the actinides in our tests, it told rightly whether a magnet has a net moment or is an antiferromagnet in 29 of 41, and gave moments to 30 of 43 that have no magnetic order."}, "notes": ["The moments are spins alone, and a site's is that within a sphere whose radius is about 0.4 of its atom's shortest bond.", "A label such as Am1 counts that element's sites, in the structure's order.", "The values with spin–orbit coupling rest on a further run, with no atom moved and the spins started along c. All the others leave it out.", "The polarisation is averaged over about 0.1 eV.", "Nearly all the compounds of Am from which the hull is built are copies of like elements' compounds, so a missing competing phase is likelier than usual.", "A partly filled 5f shell has several states in r²SCAN, and a calculation can end in one that is up to 0.1 eV per atom above the lowest, with another gap and another ranking of the magnetic orders. In our tests against measurement, r²SCAN bound trivalent americium too weakly, by about 0.8 eV for each Am atom, and tetravalent by 0.4. So it can make americium divalent where it really isn't.", "The moments on americium are the spins alone, without the orbital moment, which opposes the spin and is usually as large or larger. The real moments on americium, and their order, may be quite different, or they may vanish.", "Without a U, r²SCAN can turn an insulating oxide or halide with moments into a metal.", "r²SCAN can give a metal moments that are too large, or that the real one lacks, and can choose the wrong order."], "caution": "Some of these results are doubtful; see the notes after them.", "values": {"magnetic_order": "ferrimagnetic", "kind_of_order_is_decided_in_this_method": false, "net_moment_μB_per_formula_unit": 5.65, "magnetisation_T": 0.19, "site_moments_μB": {"Am1": 5.17, "Am2": [5.12, -5.18], "V1": 0.03, "V3": [0.03, -0.03]}, "spin_polarisation_at_fermi_level_percent": 1, "with_spin_orbit": {"sizes_of_spin_moments_μB": {"Am": 4.95}, "net_spin_moment_μB_per_formula_unit": 5.47}, "without_it_on_the_same_k_points": {"sizes_of_spin_moments_μB": {"Am": 5.15}, "net_spin_moment_μB_per_formula_unit": 5.65}, "list_of_orders_from_another_structure_or_filling": [{"order": "spins opposed in half of the Am1–Am2 pairs at 4.01 Å, half at 5.98 Å and half of the Am2–Am2 pairs at 5.99 Å", "energy_meV_per_magnetic_atom": -38}, {"order": "spins opposed in all of the Am1–Am2 pairs at 4.01 Å, none at 5.98 Å and all of the Am2–Am2 pairs at 5.99 Å", "energy_meV_per_magnetic_atom": -22}, {"order": "the ground state's order (spins opposed in half of the Am1–Am2 pairs at 4.01 Å, half at 5.98 Å and all of the Am2–Am2 pairs at 5.99 Å)", "energy_meV_per_magnetic_atom": -22}, {"order": "parallel spins", "energy_meV_per_magnetic_atom": 0}]}, "structure": {"cell": {"a": 7.281, "c": 6.43}, "sites": [["Sr", "1a", 0, 0, 0], ["Am", "1c", 0.5, 0.5, 0.5], ["Am", "2g", 0, 0.5, 0.2488], ["V", "1b", 0.5, 0.5, 0], ["V", "1d", 0, 0, 0.5], ["V", "2g", 0, 0.5, 0.7462], ["O", "4j", 0.1883, 0, 0.6601], ["O", "4j", 0.3261, 0, 0.082], ["O", "4k", 0.1847, 0.5, 0.5743], ["O", "4k", 0.3186, 0.5, 0.1695]], "relaxed_in": "r²SCAN", "starting_structure": "a guess, made by putting other elements into another crystal's structure, with its cell estimated from like compounds, by learned potentials and a fit to DFT's volumes"}, "ground_state": {"method": "r²SCAN", "program": "dft", "energy_above_hull_meV_per_atom": 0}, "notes_on_the_results": {"notes": ["By their coarse meshes of k-points, the list's energies can be several meV off.", "The magnetic order is undecided, since the lowest states are too close to rank with confidence. One of them has a net moment of 17.0 μB per formula unit, and the values are for another. Spins are opposed in half of the Am1–Am2 pairs at 3.98 Å.", "This is the lowest state found from 18 collinear starts. The list's distances and energies, per Am, are from rougher runs with fewer k-points, on the structure to which parallel spins first relaxed. With the two compared states relaxed and with the full k-points, this state lies 1.3 meV per Am below parallel spins. The order that is lowest in the list ends 6.7 meV per Am above this one. The list leaves out further states, from −18.5 up.", "Parallel spins gain 62 meV per Am on leaving the crystal's symmetry, under which the electrons share a degenerate level's orbitals equally. That comes from filling some of those orbitals rather than others, together with the distortion, and mostly from the filling if the atoms hardly move. The comparison of the orders allows for it.", "Spin–orbit coupling, which the search of orders leaves out, splits an f shell's levels by itself, so the real crystal may gain nothing by distorting.", "In its magnetic order, a distortion strains the crystal by up to 0.3% and shifts atoms by up to 0.08 Å, which is averaged out in the structure that is given. Before that averaging, Am1 has 8 O at 2.31 to 2.55 Å; half of Am2 has 8 O at 2.31 to 2.52 Å and half has 8 O at 2.34 to 2.54 Å.", "The list is from before parallel spins gained 62 meV per Am, so its differences hold much of that gain, and aren't couplings of the spins.", "The minority spin has a gap of 0.26 eV, with the Fermi level within 0.05 eV of its lower edge. r²SCAN puts the filled 5f levels of americium too high and the empty ones too low, which can close a gap, and then makes its magnetic order and spin polarisation unreliable."]}}